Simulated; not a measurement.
{"formula": "Fe3Ga", "space_group": "Pm-3m", "property": "barrier to an atom's migration", "of": {"atom": "Fe", "mechanism": "vacancy", "path": "the easiest"}, "method": {"name": "r²SCAN in a supercell, on paths from nudged elastic bands in the learned potential PET-OMat", "program": "The DFT code, with UPET 0.3.1 and ASE 3.30 for the paths", "known_error": "For vacancies in eight pure metals in our tests, plain r²SCAN missed measured barriers by 0.12 eV on average."}, "notes": ["The barrier is the least energy, above the lowest form of one isolated vacancy, at which the hops that were found join into an endless path. The energy to make the vacancy, its binding to other defects, and zero-point motion are left out.", "The supercell has 64 atoms and repeats every 10.3 Å, with the crystal's lattice held. The vacancy is neutral, since the crystal is a metal.", "The potential's own figures and the size corrections come from structures that the learned potential PET-OMat relaxed and DFT didn't. The potential was trained on PBE.", "Only hops between Fe's own sites were tried, though in an alloy a path through another element's may be lower.", "Each energy has its own size correction, for the strain between the defect and its periodic copies, which the potential finds in a cell of 256 atoms.", "For such a defect a potential can be much farther from DFT than for a simple ion in a salt. PET-OMat takes no spins as input, and learned mostly from parallel ones.", "The search follows a limited number of forms and hops, and can miss a lower path.", "Fixed settings of the search for hops, unless a run says otherwise: BFGS relaxes the defect's forms to 0.015 eV/Å or for 150 steps, whichever comes first. Each hop is first relaxed halfway along, in up to 5 of the roomiest ways past the atoms in between. Only hops that may bear on a barrier, and a few more, get a band, by one of those ways. Another way gets one only if its middle lies below that band's top, so a lower way can be missed. A band starts with 5 to 9 images between its ends, and has springs of 1 eV/Å² and the improved tangent. FIRE moves it to 0.3 eV/Å or for 25 steps, and then, with its top image climbing and looser limits for the others, to 0.04 eV/Å or for 80 steps. A band that passes a resting place is split there. A top image that hasn't settled is then moved on its own, by BFGS. A hop is given up if its ends relax to other places, if over 0.12 eV/Å is left on its top image, or if an atom jumps over 2.2 Å between images. In a larger cell BFGS relaxes each form and saddle to 0.01 eV/Å or for 110 steps, with a saddle kept from moving along its band. Any band still running 120 minutes into the search is stopped, and so is any relaxation at 180 minutes.", "Fixed settings of DFT's correction of a hop: it takes up to 10 quasi-Newton steps, which start from the potential's force constants and move no atom over 0.2 Å. They end once the next is predicted to change the energy by under 0.02 eV, or 0.06 after the last that is allowed, and that change is added. A saddle whose first forces reach 0.15 eV/Å (rms) is also tested by a step off it, if any step is left.", "The remaining notes are on the crystal's structure and ground state.", "r²SCAN can give a metal moments that are too large, or that the real one lacks, and can choose the wrong order."], "caution": "The crystal's structure or ground state is in some doubt; see the notes after the results.", "structure": {"cell": {"a": 3.642}, "sites": [["Fe", "3c", 0, 0.5, 0.5], ["Ga", "1a", 0, 0, 0]], "relaxed_in": "r²SCAN", "starting_structure": "a measured one from the Crystallography Open Database"}, "values": {"barrier_eV": 1.11, "path_crosses_the_crystal": "in all three directions", "hops_calculated_in_DFT": [{"between": "two Fe sites", "length_Å": 2.58, "direction": "along ⟨110⟩", "saddle_above_the_lowest_form_eV": 1.11}], "neighbours_of_the_moving_atom": {"at_the_limiting_saddle": "2 Fe at 2.36 Å and 2 Ga at 2.37 Å", "nearest_other_atom_there": "Fe at 2.79 Å", "nearest_Fe_there_had_they_not_moved": "2.22 Å", "nearest_Fe_when_it_is_on_its_lattice_site": "8 at 2.57 Å"}, "size_correction_in_the_barrier_eV": 0.02, "by_the_learned_potential_alone": {"barrier_eV": 1.12, "energies_along_the_limiting_hop_without_size_correction_eV": [0.0, 0.29, 0.85, 1.1, 0.84, 0.29, 0.0], "limiting_hop_bows_by_Å": 0.0}}, "ground_state": {"method": "r²SCAN", "program": "dft", "energy_above_hull_meV_per_atom": 0, "magnetic_order": "ferromagnetic"}, "notes_on_the_results": {"notes": ["The supercell's net moment is 114.8 μB with the vacancy at rest, and 115.3 at the saddle, where the moving Fe has 2.9. Each was started from one pattern of spins, and other states of the spins or orbitals, which weren't searched, could shift the barrier.", "On the potential's vacancy and saddle, r²SCAN found forces of 0.06 eV/Å (rms). Relaxing them in r²SCAN moved atoms by up to 0.05 Å. That took 1 step for the vacancy and 1 step for the saddle.", "Of 3 candidate hops, the potential has a finished band for 1. Those with no finished band include one of 3.64 Å along ⟨100⟩, whose roughly relaxed middle lies at 3.93 eV.", "In the supercell the potential has 1.10 eV for the saddle that limits its own easiest path, and on the same structures, with no atom moved, a second potential, MACE-MPA-0, has 1.10 eV.", "The remaining notes are on the crystal's structure and ground state.", "Only estimates put some other structures of this formula higher, so one may still be lower. They rest partly on a stored DFT result in the DFT code's r²SCAN, and partly on a structure that a learned potential relaxed, and DFT didn't."]}, "run_times": {"this_property": ["The learned potential PET-OMat, relaxations and nudged elastic bands for a vacancy's hops, then single points of the smaller cell in MACE-MPA-0 (63 atoms, at least 1 path, minima and saddles relaxed again with 255 atoms): 89 s on 16 vCPUs (AMD EPYC).", "The learned potential PET-OMat, finite-difference Hessian to precondition DFT's steps, 2 runs (63 atoms): 43 to 45 s each on 4 vCPUs (AMD EPYC).", "r²SCAN single point, 4 runs (63 atoms, 4×4×4 k-mesh, spin-polarised): 1.7 to 3.9 min each on 16 vCPUs, summing to 11 min.", "Together these used 3.4 vCPU-hours."]}}